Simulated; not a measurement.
{"formula": "CsBiO2", "space_group": "C2/c", "property": "band gap", "method": {"name": "HSE06, without phonons or spin–orbit coupling, but for the values that name the coupling", "program": "dft", "known_error": "In our tests on 150 semiconductors to which it gave 1 to 4 eV, HSE06 missed the measured gap by 0.3 eV on average, and was up to about 1 eV too narrow in ionic ones."}, "notes": ["HSE06's band edges were sought on its k-mesh, at points where the ground state's bands lie at or near their edges, and where its own levels pointed to a narrower gap. So a place that symmetry doesn't fix is usually taken from those bands, and is only rough.", "The change that spin–orbit coupling makes to the gap is from HSE06 made self-consistent with it.", "In our tests on 16 gaps under 4 eV, HSE06 with the coupling was 0.2 eV narrower than measured on average, and it can be 1 eV narrower in an ionic crystal.", "Coordinates of k are in the reciprocal axes of the conventional cell."], "structure": {"cell": {"a": 8.308, "b": 9.403, "c": 5.976, "beta": 122.69}, "sites": [["Cs", "4e", 0, 0.1417, 0.25], ["Bi", "4e", 0, 0.5869, 0.25], ["O", "8f", 0.1752, 0.4469, 0.208]], "relaxed_in": "r²SCAN", "starting_structure": "a calculated one from the Materials Project"}, "values": {"band_gap_eV": 3.39, "gap_type": "indirect, but nearly direct", "valence_top_at": "zone-boundary point k = (0, 1, 0)", "conduction_bottom_at": "near k = (0.09, 1, 0.09)", "least_direct_gap_eV": 3.4, "least_direct_gap_at": "near k = (0.1, 0.98, 0.08)", "band_gap_with_spin_orbit_eV": 3.32, "least_direct_gap_with_spin_orbit_eV": 3.33}, "ground_state": {"method": "r²SCAN", "program": "dft", "energy_above_hull_meV_per_atom": 0, "band_gap_eV": 2.74, "band_gap_with_spin_orbit_eV": 2.65, "magnetic_order": "none"}, "notes_on_the_results": {"notes": ["At their nearest, the two edges' k-points lie 0.17 Å⁻¹ apart."]}, "run_times": {"this_property": ["HSE06 single point with band energies, 2 runs (8 atoms, bands at 3 k-points): 11 s (48 k-points) and 13 s (3×3×3 k-mesh) on 16 vCPUs (AMD EPYC).", "HSE06+SOC single point with band energies (8 atoms, 3×3×3 k-mesh, bands at 3 k-points): 75 s on 16 vCPUs (AMD EPYC).", "Together these used 26 vCPU-minutes."]}}